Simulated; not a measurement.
{"material": "amorphous Hf₇₀Al₂₅La₅ oxide", "family": "amorphous high-κ oxides", "design": {"base": "Hf", "second": "La", "second_percent": 5, "third": "Al", "third_percent": 25, "fourth": null, "fourth_percent": 0, "nitrogen": 0}, "nominal_atomic_percent": {"Al": 8.77, "Hf": 24.56, "La": 1.75, "O": 64.91}, "method": "The learned potential PET-MAD-S 1.6 cooled 6 melts of about 99 atoms (starting temperature 4300 to 4500 K) at 95 to 98 K/ps, with its pressure corrected to DFT's, to 45% of their starting temperature, and then to 300 K in a few ps. r²SCAN+rVV10 then relaxed each glass's atoms and volume at 0 K. Springs kept the hot anions from pairing. So fast a quench leaves more disorder than a real glass has, and the composition may really crystallise or unmix. VASP then calculated the cells in r²SCAN+rVV10 at one k-point, without spin. A cell counts as relaxed if no force is over 0.15 eV/Å. A learned potential proposes how the ions follow a strain or a field, and directions in which it slides are pinned. That can leave one cell's modulus a fifth too high. The moduli are Voigt's averages, an upper bound. Neighbours are counted within 1.32 times the cation's usual distance to its three nearest anions, and their means are over the cations. The mean bond length averages each kind of bond's median. The formation energy is from the elements' crystals and molecules, whose runs had their own cutoff and k-meshes, with no correction. The electrons' responses are plain r²SCAN's. The spectrum is of independent electrons on a finer mesh, with the empty bands raised by HSE06's shift. Tauc's line is fitted where α is 30,000 to 200,000 per cm, and no gap is given where it ends well below the cells' lowest transitions. The index is at 633 nm, from ε∞ in a finite field, with that spectrum's dispersion.", "check_against_measurements": {"summary": "Against measurements on dense films and bulk glasses of oxides and oxynitrides, this method's mean error, and its root-mean-square error in a change, were: density 1% low and 5% (45 cases); Young's modulus 18% low and 21% (29 cases); index 1% high and 3% (34 cases); dielectric constant κ 3% low and 37% (76 cases); Tauc gap 13% low and 23% (31 cases, and 1 with no value). Over amorphous materials of all sorts, they were 1% high and 2% for 50 bond lengths, and 1% high and 13% for 53 coordination numbers. No formation energy or thermal conductivity was compared.", "properties": {"density": {"bar": "met", "least_change_taken_as_resolved": "12%"}, "Young's modulus": {"bar": "missed, with an error in a change of 21% (23% among films), against a bar of 11% and 64% for predicting no change", "least_change_taken_as_resolved": "26%"}, "refractive index": {"bar": "missed, with an error in a change of 4.1% among films, against a bar of 3.5% and 19% for predicting no change", "least_change_taken_as_resolved": "7%"}, "dielectric constant κ": {"bar": "missed, with an error in a change of 37% (45% among films), against a bar of 15% and 90% for predicting no change", "least_change_taken_as_resolved": "57%"}, "Tauc gap": {"bar": "missed, with an error in a change of 23%, against a bar of 9% and 39% for predicting no change", "least_change_taken_as_resolved": "26%"}, "mean bond length": {"bar": "missed, with an error in a change of 2.7% among films, against a bar of 2% and 22% for predicting no change", "least_change_taken_as_resolved": "4%"}, "mean coordination number": {"bar": "missed, with an error in a change of 13% (15% among films), against a bar of 10% and 69% for predicting no change", "least_change_taken_as_resolved": "17%"}}}, "density_g_per_cm3": {"mean": 8.045, "standard_error": 0.092, "cells": 6}, "youngs_modulus_gpa": {"mean": 144.196, "standard_error": 4.565, "cells": 6}, "refractive_index": {"mean": 2.006, "standard_error": 0.01, "cells": 4}, "static_dielectric_constant": {"mean": 17.024, "standard_error": 0.867, "cells": 4}, "tauc_gap_ev": {"mean": 5.564, "standard_error": 0.053, "cells": 4}, "mean_coordination": {"mean": 5.957, "standard_error": 0.062, "cells": 6}, "mean_bond_length_angstrom": {"mean": 2.068, "standard_error": 0.007, "cells": 6}, "formation_energy_ev_per_atom": {"mean": -3.616, "standard_error": 0.008, "cells": 6}, "reuss_lower_bound_on_youngs_modulus_gpa": 130.745, "neighbours": {"Al": {"O": {"number": 4.577, "median_distance_angstrom": 1.807}}, "Hf": {"O": {"number": 6.349, "median_distance_angstrom": 2.102}}, "La": {"O": {"number": 7.4, "median_distance_angstrom": 2.49}}, "O": {"Al": {"number": 0.618, "median_distance_angstrom": 1.807}, "Hf": {"number": 2.408, "median_distance_angstrom": 2.102}, "La": {"number": 0.192, "median_distance_angstrom": 2.49}}}, "spectrum": {"note": "Near and below the gap it includes the defect states that so fast a quench leaves.", "photon_energy_ev": [4.6, 5.1, 5.6, 6.1, 6.6, 7.1, 7.6, 8.1, 8.6], "epsilon_2": [0.0, 0.001, 0.047, 0.35, 1.173, 2.475, 3.72, 4.539, 4.747]}, "notes_on_the_results": {"remarks": ["HSE06's highest filled and lowest empty levels at Γ, which may be a defect's, lie 5.41, 5.42, 5.40, 5.18 eV apart in the cells. It puts the six levels on each side of the gap 1.14 eV further apart, on average, than r²SCAN does.", "Tauc's line is fitted to the cells' mean r²SCAN spectrum of independent electrons, raised by that much, where α is 30,000 to 200,000 cm⁻¹. α first reaches 10,000 cm⁻¹ at 5.70 eV and 100,000 cm⁻¹ at 6.45 eV.", "The cells' own indices are 2.036, 1.995, 1.992, 2.002, and those cells' mean density is 8.039 g/cm³."]}, "run_times": ["melt and quench on the learned potential PET-MAD-S 1.6 (with VASP's single points, to correct its pressure), 6 runs (97 to 102 atoms): 5,649 to 12,296 s each on 4 vCPUs (AMD EPYC).", "r²SCAN+rVV10 relaxation in VASP, 6 runs (97 to 102 atoms): 213 to 1,066 s each on 16 vCPUs (AMD EPYC, Intel Xeon).", "r²SCAN response to a field in VASP, 4 runs (97 to 102 atoms): 1,352 to 1,751 s each on 16 vCPUs (AMD EPYC).", "r²SCAN+rVV10 force constants in VASP, 4 runs (97 to 102 atoms): 333 to 793 s each on 16 vCPUs (AMD EPYC).", "r²SCAN+rVV10 elastic constants in VASP, 6 runs (97 to 102 atoms): 483 to 1,738 s each on 16 vCPUs (AMD EPYC).", "HSE06 levels in VASP, 4 runs (97 to 102 atoms): 177 to 344 s each on 16 vCPUs (AMD EPYC, Intel Xeon).", "r²SCAN optical spectrum in VASP, 4 runs (97 to 102 atoms): 323 to 1,186 s each on 16 vCPUs (AMD EPYC)."]}